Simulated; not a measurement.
{"formula": "SnTe2Se6", "space_group": "C2/m", "property": "spin–orbit splittings at the band edges", "method": {"name": "r²SCAN with spin–orbit coupling", "program": "dft", "known_error": "In our tests on 11 semiconductors with no atom heavier than tellurium, r²SCAN's split-off energies were typically 5% under the measured ones (in Carrier and Wei, arXiv:cond-mat/0403409), while its gaps are usually too narrow, and its spin splittings have had only one test against measurement (Sakano et al., arXiv:1205.3005)."}, "notes": ["The bands, and so the gap, were made self-consistent with spin–orbit coupling, with no atom moved.", "The crystal has an inversion, which with time reversal keeps every level twofold, so no band's spins are split.", "Coordinates of k are in the reciprocal axes of the conventional cell."], "caution": "The crystal's structure or ground state is in some doubt; see the notes after the results.", "values": {"r²SCAN_gap_without_the_coupling_eV": 0.37, "r²SCAN_gap_with_the_coupling_eV": 0.36, "valence_top_at": "near k = (0.9, 0.04, 0.11)", "conduction_bottom_at": "Γ", "valence_spin_splitting_meV": 0, "valence_spin_splitting_coefficient_α_eV_Å": 0, "conduction_spin_splitting_meV": 0, "conduction_spin_splitting_coefficient_α_eV_Å": 0}, "structure": {"cell": {"a": 16.757, "b": 3.902, "c": 7.707, "beta": 102.26}, "sites": [["Sn", "2a", 0, 0, 0], ["Te", "4i", 0.3341, 0, 0.6674], ["Se", "4i", 0.1657, 0, 0.0696], ["Se", "4i", 0.1604, 0, 0.5912], ["Se", "4i", 0.504, 0, 0.7532]], "relaxed_in": "r²SCAN+rVV10", "starting_structure": "a calculated one from the Alexandria database"}, "ground_state": {"method": "r²SCAN+rVV10", "program": "dft", "energy_above_hull_meV_per_atom": 14, "magnetic_order": "none"}, "notes_on_the_results": {"notes": ["Without the coupling, neither edge is a threefold level that lies clear of the other bands, so no split-off energy is given.", "The remaining notes are on the crystal's structure and ground state.", "In r²SCAN+rVV10, a gap as narrow as this crystal's is often half the real one, or less."]}, "run_times": {"this_property": ["r²SCAN single point, 2 runs (9 atoms): 7 s (36 k-points) and 17 s (160 k-points) on 4 vCPUs (AMD EPYC).", "r²SCAN single point with band energies (9 atoms, 96 k-points, bands at 168 k-points): 12 s on 16 vCPUs (AMD EPYC).", "r²SCAN single point with band energies, 3 runs (9 atoms, 96 k-points): from 12 s (bands at 15 k-points) to 24 s (bands at 40 k-points) on 4 vCPUs (AMD EPYC), summing to 49 s.", "r²SCAN+SOC single point with band energies (9 atoms, 80 k-points, with a search for the band edges over many further k-points): 23 s on 16 vCPUs (AMD EPYC).", "Together these used 14 vCPU-minutes."]}}